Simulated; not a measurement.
{"formula": "Zr5Te6", "space_group": "P-3m1", "property": "core-level shift in X-ray photoemission", "of": {"line": "Zr 3d", "reference": "zirconium, in space group 194"}, "method": {"name": "r²SCAN without spin–orbit coupling, with a core electron lifted to the Fermi level on one atom in a supercell of 66 atoms, and the valence electrons relaxed (ΔSCF). Our own script subtracts the reference crystal's result", "program": "VASP 6.6.1", "known_error": "In our tests on 43 lines of metals it missed the measured shifts by 0.3 eV on average, and Pd's and Pt's in intermetallics were about 0.6 too high."}, "notes": ["The sites of Zr are numbered as the structure lists them, and a value without a site is the mean over its atoms.", "A positive shift is a higher binding energy than the reference's. The initial-state part is from the level's depth in the ground state, and the screening part is positive where the hole is screened less well than in the reference. Satellites, vibrations and surfaces are left out.", "The level's depth is from the crystal's own cell, and the screening part from two runs of the supercell with the same settings, with the hole and without. There the hole's atom is a species of its own, and the others may have softer PAW files.", "The reference was calculated at its measured structure."], "structure": {"cell": {"a": 11.764, "c": 7.111}, "sites": [["Zr", "1a", 0, 0, 0], ["Zr", "2d", "1/3", "2/3", 0.4888], ["Zr", "6g", 0.2976, 0, 0], ["Zr", "6h", 0.3634, 0, 0.5], ["Te", "6i", 0.1068, 0.8932, 0.2898], ["Te", "6i", 0.2244, 0.7756, 0.7546], ["Te", "6i", 0.441, 0.559, 0.2083]], "relaxed_in": "r²SCAN+rVV10", "starting_structure": "a calculated one from the Materials Project"}, "values": {"binding_energy_from_the_fermi_level_eV": 179.47, "binding_energy_shift_eV": 0.67, "initial_state_part_eV": 0.88, "screening_part_eV": -0.21, "binding_energy_from_the_fermi_level_by_site_eV": {"Zr1": 179.59, "Zr2": 179.57, "Zr3": 179.46, "Zr4": 179.43}, "binding_energy_shift_by_site_eV": {"Zr1": 0.79, "Zr2": 0.77, "Zr3": 0.66, "Zr4": 0.63}, "initial_state_part_by_site_eV": {"Zr1": 0.85, "Zr2": 1.03, "Zr3": 0.85, "Zr4": 0.87}, "screening_part_by_site_eV": {"Zr1": -0.06, "Zr2": -0.26, "Zr3": -0.18, "Zr4": -0.24}, "counted_from": "the Fermi level", "reference_counted_from": "the Fermi level"}, "ground_state": {"method": "r²SCAN+rVV10", "program": "our DFT code", "energy_above_hull_meV_per_atom": 21, "magnetic_order": "none"}, "run_times": {"this_property": ["VASP, r²SCAN ground state with its core levels, 2 runs: 45 s (2 atoms, 5,733 k-points) and 15 min (33 atoms, 144 k-points) on 16 vCPUs (AMD EPYC).", "VASP, r²SCAN ΔSCF core-level binding energy from a ground state and a core-hole run, 5 runs: from 9.2 min (36 atoms, 48 k-points) to 36 min (66 atoms, 18 k-points) on 16 vCPUs, summing to 2.0 h.", "Together these used 36 vCPU-hours.", "Its runs, timed or not, include those on its reference."]}}